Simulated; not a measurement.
{"formula": "CoNi3As2", "space_group": "Ibam", "property": "Bader charges", "method": {"name": "r²SCAN, with Bader's analysis of the density", "program": "our DFT code", "known_error": "In our tests on over 100 crystals, our DFT code's and VASP's mean charges of an element differed by 0.01 e in the median, and by about 0.3 e at most, in perchlorates, where our DFT code's match a calculation with all the electrons."}, "notes": ["Sites are numbered by element in the order of the structure's list, and are given only where an element's atoms differ by 0.05 e or more.", "A Bader charge is not an oxidation state: in a salt it's usually smaller, and in an alloy it also counts how the atoms share the space.", "Our own script averages the atoms' charges, and gives any maximum of the density on a bond between two like atoms of a non-metal or metalloid to those atoms.", "Electrons between the atoms, as in an electride, count as an atom's unless the density has a maximum there.", "The remaining notes are on the crystal's structure and ground state.", "r²SCAN puts the magnetic metals Cr, Fe and Co too low in energy beside many of their compounds, so one that has been made can seem unstable, most of all where that element is among its competing phases."], "caution": "The crystal's structure or ground state is in some doubt; see the notes after the results.", "structure": {"cell": {"a": 5.049, "b": 11.465, "c": 5.084}, "sites": [["Co", "4a", 0, 0, 0.25], ["Ni", "4b", 0.5, 0, 0.25], ["Ni", "8j", 0.245, 0.3303, 0], ["As", "8j", 0.2414, 0.1316, 0]], "relaxed_in": "r²SCAN", "starting_structure": "a calculated one from the Alexandria database"}, "values": {"mean_charges_e": {"Co": 0.09, "Ni": 0.16, "As": -0.29}, "charges_of_unlike_sites_e": {"Ni1": 0.06, "Ni2": 0.21}, "mean_basin_volumes_Å3": {"Co": 10.0, "Ni": 11.0, "As": 15.3}}, "ground_state": {"method": "r²SCAN", "program": "our DFT code", "energy_above_hull_meV_per_atom": 71, "magnetic_order": "antiferromagnetic", "kind_of_order_is_decided_in_this_method": false}, "notes_on_the_results": {"notes": ["The remaining notes are on the crystal's structure and ground state.", "The magnetic order is undecided, since the lowest states are too close to rank with confidence. DFT often gives a metal weak moments that the real one lacks, so this one's may not be real."]}, "run_times": {"this_property": ["Our DFT code, r²SCAN single point with Bader charges (12 atoms, 600 k-points, spin-polarised): 2.1 min on 16 vCPUs (AMD EPYC)."]}}